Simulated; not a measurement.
{"formula": "Hf4ZnC2Sb", "space_group": "P-6m2", "property": "Bader charges", "method": {"name": "r²SCAN, with Bader's analysis of the density", "program": "our DFT code", "known_error": "In our tests on over 100 crystals, our DFT code's and VASP's mean charges of an element differed by 0.01 e in the median, and by about 0.3 e at most, in perchlorates, where our DFT code's match a calculation with all the electrons."}, "notes": ["A Bader charge is not an oxidation state: in a salt it's usually smaller, and in an alloy it also counts how the atoms share the space.", "Our own script averages the atoms' charges, and gives any maximum of the density on a bond between two like atoms of a non-metal or metalloid to those atoms.", "Electrons between the atoms, as in an electride, count as an atom's unless the density has a maximum there.", "The values leave out spin–orbit coupling."], "structure": {"cell": {"a": 3.328, "c": 13.992}, "sites": [["Hf", "2g", 0, 0, 0.3356], ["Hf", "2h", "1/3", "2/3", 0.1597], ["Zn", "1a", 0, 0, 0], ["C", "2i", "2/3", "1/3", 0.2482], ["Sb", "1d", "1/3", "2/3", 0.5]], "relaxed_in": "r²SCAN", "starting_structure": "a calculated one from the Open Quantum Materials Database"}, "values": {"mean_charges_e": {"Hf": 1.66, "Zn": -1.07, "C": -2.27, "Sb": -1.03}, "mean_basin_volumes_Å3": {"Hf": 13.8, "Zn": 23.7, "C": 14.2, "Sb": 26.8}}, "ground_state": {"method": "r²SCAN", "program": "our DFT code", "energy_above_hull_meV_per_atom": 81, "magnetic_order": "none"}, "run_times": {"this_property": ["Our DFT code, r²SCAN single point with Bader charges (8 atoms, 900 k-points): 31 s on 4 vCPUs (AMD EPYC)."]}}